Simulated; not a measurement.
{"formula": "La2Bi2O7", "space_group": "Fd-3m", "property": "optical response and colour of a metal", "method": {"name": "r²SCAN", "program": "dft", "known_error": "In our tests on 21 metals, its reflectance near 633 nm missed the measured one by 4 percentage points in the median, but by 19 to 28 in copper, TiN and AuAl₂, and in an earlier test by 38 in VN."}, "notes": ["The spectrum is that of independent particles, without local fields or spin–orbit coupling. The free electrons' damping isn't calculated, but taken as 0.1 eV. The transitions between bands are smeared by 0.1 eV, and their lifetimes, which would smooth peaks and dips, are left out.", "A reflectance is a flat surface's at normal incidence, and the colour is that of its mirror reflection in daylight. They and ε are means over polarisations. The film is free-standing and has that mean ε, and the sunlight is AM1.5G. The sphere is far smaller than the wavelength, and a value for a range is a mean over photon energy. The dip is the lowest clear local minimum from 390 to 750 nm, and its place is only rough.", "r²SCAN misplaces the f levels of La, so the transitions from or to them are unreliable.", "The lowest plasmon is taken as the first energy at which ε₁ rises through zero with an ε₂ under 2, or under 5 if that zero is sharp. The strongest peak of energy loss can lie far higher."], "caution": "The crystal's structure or ground state is in some doubt; see the notes after the results.", "structure": {"origin_choice": 2, "cell": {"a": 11.169}, "sites": [["La", "16c", 0, 0, 0], ["Bi", "16d", 0.5, 0.5, 0.5], ["O", "8a", 0.125, 0.125, 0.125], ["O", "48f", 0.409, 0.125, 0.125]], "relaxed_in": "r²SCAN", "starting_structure": "a calculated one from the Materials Project"}, "values": {"unscreened_plasma_energy_of_free_electrons_eV": 1.74, "lowest_plasmon_eV": 0.94, "interband_onset_eV": null, "width_of_clear_window_above_plasmon_eV": 1.41, "reflectance_percent": {"450 nm": 17, "550 nm": 20, "633 nm": 15, "650 nm": 14}, "permittivity_at_633_nm": {"ε1": 5.1, "ε2": 0.04}, "dip_in_reflectance": {"wavelength_nm": 470, "reflectance_percent": 16}, "interband_ε2": {"0.5 eV": 1.9, "0.75 eV": 0.32, "1 eV": 0.03, "1.25 eV": 0.0, "1.5 eV": 0.0, "2 eV": 0.0, "3 eV": 1.8, "5 eV": 1.3}, "colour_CIELAB": {"L*": 51, "a*": -12, "b*": 3, "C*": 12}, "sunlight_absorbed_by_an_opaque_piece_percent": 80, "daylight_through_a_10_nm_film_percent": 85, "absorption_of_a_small_sphere_in_water_um2_per_um3": {"400 to 700 nm": 4.4, "700 to 1350 nm": 0.77}, "mean_interband_ε2_from_800_to_2500_nm": 0.27}, "ground_state": {"method": "r²SCAN", "program": "dft", "energy_above_hull_meV_per_atom": 59, "magnetic_order": "none"}, "notes_on_the_results": {"notes": ["With the transitions between bands, the lowest plasmon lies at 0.94 eV, where the mean ε₁ rises through zero and ε₂, with the free electrons' part, is 0.43.", "Up to 8 eV, the mean ε₂ of the transitions between bands has local peaks of 4.1 at 2.5 eV, 4.7 at 3.8 eV, 2.8 at 4.6 eV and 5.8 at 6.1 eV. It is already over 1 at 0.3 eV, the lowest energy that is looked at, so no onset is given. But it falls under 1 higher up. Counting only energies below 5 eV, it stays there longest from 0.61 eV, and that stretch ends at 2.35 eV. It stays under 1 from the plasmon up to 2.35 eV, which is a clear window of 1.41 eV.", "Between 0.5 and 5 eV, a small sphere of it in water absorbs with its most prominent peak at 0.74 eV, where its cross-section for each volume is 73 μm² per μm³ and ε is −3.5 + 1.1i. The sphere's plasmon needs ε₁ near −3.5 and a small ε₂.", "The remaining notes are on the crystal's structure and ground state.", "Learned potentials relaxed some other structures of this formula and put them higher, and DFT didn't calculate them, so one may still be lower.", "By the formula's charges, its Bi has a partly filled s shell, so in the real crystal those ions may split into two valences and open a gap. In our tests BaBiO₃, SrBiO₃ and BiO₂ were metals with one Bi site, but had gaps in lower forms with two."]}, "run_times": {"this_property": ["r²SCAN single point with independent-particle optics (22 atoms, 6×6×6 k-mesh, 153 empty bands): 22 min on 4 vCPUs (AMD EPYC)."]}}